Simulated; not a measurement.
{"formula": "AgVO3", "space_group": "Cm", "property": "refractive index and optical absorption", "method": {"name": "r²SCAN by independent particles, moved to HSE06's gap, without excitons, local fields, phonons or spin–orbit coupling", "program": "dft", "known_error": "In our tests on 54 crystals with direct gaps over 1.2 eV, it missed the refractive index measured below the gap by 3% on average, while Abbe numbers were about a quarter too high, and absorption near the edge was often only half the measured."}, "notes": ["The onsets share the error of HSE06's gap. In our tests on 25 oxides of early transition metals to which it gave 2 to 4 eV, HSE06 missed the measured gap, mostly an edge of absorption, by 0.4 eV on average, and was usually too wide.", "Coordinates of k are in the reciprocal axes of the conventional cell.", "The remaining notes are on the crystal's structure and ground state.", "r²SCAN puts Cu's and Ag's filled d levels too high, so such a compound's gap is typically 0.8 to 1.5 eV too narrow, and can close."], "values": {"refractive_index_at_long_wavelengths": 2.45, "electronic_permittivity": 6.01, "refractive_index_at_589_nm": 2.63, "refractive_index_at_589_nm_by_polarisation": {"along b": 2.51, "at 7° from c": 2.63, "nearly perpendicular to the bc plane": 2.76}, "birefringence_at_long_wavelengths": 0.187, "birefringence_at_589_nm": 0.241, "abbe_number": 9.3, "onset_of_direct_absorption_at_1_per_μm_eV": 2.98, "onset_above_band_gap_eV": 0.13, "onset_of_direct_absorption_at_10_per_μm_eV": 3.31, "direct_absorption_at_589_nm_per_μm": 0, "efficiency_of_an_ideal_solar_cell_0.5_μm_thick_by_direct_absorption_percent": 4.8}, "structure": {"cell": {"a": 18.102, "b": 3.553, "c": 8.012, "beta": 104.64}, "sites": [["Ag", "2a", 0, 0, 0], ["Ag", "2a", 0.0988, 0, 0.7311], ["Ag", "2a", 0.2973, 0, 0.908], ["Ag", "2a", 0.5508, 0, 0.3697], ["V", "2a", 0.2293, 0, 0.4303], ["V", "2a", 0.4204, 0, 0.6383], ["V", "2a", 0.6772, 0, 0.0944], ["V", "2a", 0.8718, 0, 0.3021], ["O", "2a", 0.1427, 0, 0.4644], ["O", "2a", 0.2005, 0, 0.1529], ["O", "2a", 0.2894, 0, 0.6248], ["O", "2a", 0.3601, 0, 0.3651], ["O", "2a", 0.4278, 0, 0.8517], ["O", "2a", 0.5129, 0, 0.6302], ["O", "2a", 0.5851, 0, 0.104], ["O", "2a", 0.6711, 0, 0.8814], ["O", "2a", 0.7388, 0, 0.3607], ["O", "2a", 0.8125, 0, 0.1024], ["O", "2a", 0.8988, 0, 0.575], ["O", "2a", 0.9586, 0, 0.27]], "relaxed_in": "r²SCAN", "starting_structure": "a calculated one from the Materials Project"}, "ground_state": {"method": "r²SCAN", "program": "dft", "energy_above_hull_meV_per_atom": 0, "magnetic_order": "none"}, "notes_on_the_results": {"notes": ["Every transition is moved up by 1.12 eV, which makes the least direct gap 2.87 eV, as in HSE06. That is also its band gap, to within 0.02 eV.", "The transition across r²SCAN's least direct gap, at the zone-boundary point k = (0.5, 0.5, 0), is weak: its Kane energy 2|p|²/m is 0.01 eV, as a mean over polarisations. No transition at that point up to 3.0 eV higher has a mean Kane energy of 1 eV.", "Some polarisation reaches 1 per μm at 2.93 eV, and at 3.15 eV all of them do, a spread of 0.21 eV. The first polarisation lies along a and the last nearly perpendicular to the ab plane, 86° apart.", "Up to 10 eV, the mean ε₂, smoothed, has peaks of 7.8 at 4.1 eV and 5.6 at 7.7 eV.", "Sunlight (AM1.5G) offers 2.7 mA/cm² above the band gap of 2.85 eV, of which a film 500 nm thick on a mirror, with no reflection at its front, absorbs 2.1. With only the radiative loss of a perfect absorber with that gap, a film's efficiency would be 4.8%."]}, "run_times": {"this_property": ["HSE06 single point with band energies (20 atoms, 60 k-points, bands at 4 k-points): 2.8 min on 16 vCPUs (AMD EPYC).", "r²SCAN single point with independent-particle optics, 2 runs (20 atoms, 80 k-points): 66 s (1 k-point for the optics, 48 empty bands) and 11 min (76 empty bands) on 4 vCPUs (AMD EPYC).", "Together these used 95 vCPU-minutes."]}}